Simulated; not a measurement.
{"material": "amorphous Sn₀.₆Hf₀.₄O₁.₄₅N₀.₃₆ on GaN", "family": "amorphous insulators on GaN and silicon carbide", "design": {"channel": "GaN", "host": "Sn", "guest": "Hf", "share": 0.4, "nitrogen": 0.2}, "what": "one periodic stack of amorphous Sn₀.₆Hf₀.₄O₁.₄₅N₀.₃₆ and GaN(0001), with two interfaces", "formula": "Ga120Hf16Sn24H18N136O65", "method": "Quenched from the melt with the learned potential PET-MAD, and partly relaxed in r²SCAN with the channel's inner planes held. The barriers use this stack's line-up, HSE06 edges for the channel, and dielectric-dependent PBE0 edges for the vibrating glass. The channel is two mirrored halves, whose backs are capped with hydrogen and face each other across a gap.", "check_against_measurements": {"summary": "Barriers for holes were compared with 18 photoemission values from three groups, mostly of simple oxides on GaN. A change of insulator within one group's values was 0.63 eV off, against 1.03 eV for predicting no change, but among the metal oxides alone it was hardly better than predicting no change. Barriers for electrons failed the same check (1.6 eV off, no better than no change), and oxynitrides, the interface's own dipole and the other properties are unchecked.", "properties": {"barrier for holes": {"bar": "missed, with an error in a change of 0.63 eV, where 0.5 was allowed and predicting no change gives 1.03", "least_change_taken_as_resolved": "0.65 eV"}}, "failed": {"barrier for electrons": "an error in a change of 1.63 eV, against a bar of 0.50 and 1.60 for predicting no change"}}, "caveats": ["By our own rule, a cell is partly crystallised if its cations' strongest Bragg peak is over half a perfect crystal's. Glassy ones have 0.15 to 0.4 of it, and some lie between.", "The hybrid's gaps of these glasses can miss those of real films by about 2 eV either way. Silica's is 9.9 eV against a measured 8.9 (Afanas'ev and Stesmans, 2000), and MgO's barriers on GaN are 2.3 eV for holes and 0.1 for electrons, against a measured 1.2 and 2.8 (Supardan and colleagues, 2019)."], "caution": "Some of these results are doubtful; see the notes after them.", "quench_ps": 13.8, "partly_crystallised": false, "strongest_bragg_peak_of_the_cations": 0.294, "barriers_ev": {"electrons": -0.048, "holes": -0.408}, "r2scan_gap_at_one_k_point_ev": 1.662, "largest_force_left_ev_angstrom": 0.129, "structure_from_learned_potential": {"lattice_angstrom": [[9.567, 5.524, 0.0], [-9.567, 5.524, 0.0], [0.0, 0.0, 46.599]], "sites_fractional": [["Ga", 0.9977, 0.4981, 0.6013], ["Ga", 0.1655, 0.8337, 0.6017], ["Ga", 0.9975, 0.9996, 0.6004], ["Ga", 0.1679, 0.3325, 0.6019], ["Ga", 0.3317, 0.6658, 0.6028], ["Ga", 0.3325, 0.1659, 0.6015], ["Ga", 0.4989, 0.5004, 0.6014], ["Ga", 0.6662, 0.8355, 0.603], ["Ga", 0.4979, 0.9976, 0.6021], ["Ga", 0.6686, 0.3353, 0.5999], ["Ga", 0.8347, 0.6685, 0.6022], ["Ga", 0.8312, 0.1639, 0.6039], ["N", 0.1645, 0.6659, 0.5886], ["N", 0.3338, 0.9996, 0.5879], ["N", 0.1668, 0.1669, 0.5877], ["N", 0.3326, 0.5007, 0.5877], ["N", 0.4986, 0.8328, 0.5885], ["N", 0.5002, 0.3342, 0.588], ["N", 0.6667, 0.6687, 0.5891], ["N", 0.8303, 0.9991, 0.5882], ["N", 0.6649, 0.165, 0.5887], ["N", 0.8341, 0.5012, 0.5876], ["N", 0.9998, 0.833, 0.5876], ["N", 0.998, 0.3302, 0.5892], ["Ga", 0.167, 0.6669, 0.5466], ["Ga", 0.3334, 0.9998, 0.5463], ["Ga", 0.1668, 0.167, 0.5462], ["Ga", 0.3331, 0.5003, 0.5464], ["Ga", 0.4999, 0.8332, 0.5467], ["Ga", 0.4998, 0.3334, 0.5462], ["Ga", 0.6668, 0.6672, 0.5468], ["Ga", 0.8324, 0.9998, 0.5465], ["Ga", 0.6665, 0.1658, 0.5466], ["Ga", 0.8339, 0.5006, 0.546], ["Ga", 0.9999, 0.833, 0.5462], ["Ga", 0.9996, 0.3323, 0.5469], ["N", 0.0, 0.5, 0.5326], ["N", 0.1667, 0.8333, 0.5326], ["N", 0.0, 0.0, 0.5326], ["N", 0.1667, 0.3333, 0.5326], ["N", 0.3333, 0.6667, 0.5326], ["N", 0.3333, 0.1667, 0.5326], ["N", 0.5, 0.5, 0.5326], ["N", 0.6667, 0.8333, 0.5326], ["N", 0.5, 0.0, 0.5326], ["N", 0.6667, 0.3333, 0.5326], ["N", 0.8333, 0.6667, 0.5326], ["N", 0.8333, 0.1667, 0.5326], ["Ga", 0.0, 0.5, 0.4906], ["Ga", 0.1667, 0.8333, 0.4906], ["Ga", 0.0, 0.0, 0.4906], ["Ga", 0.1667, 0.3333, 0.4906], ["Ga", 0.3333, 0.6667, 0.4906], ["Ga", 0.3333, 0.1667, 0.4906], ["Ga", 0.5, 0.5, 0.4906], ["Ga", 0.6667, 0.8333, 0.4906], ["Ga", 0.5, 0.0, 0.4906], ["Ga", 0.6667, 0.3333, 0.4906], ["Ga", 0.8333, 0.6667, 0.4906], ["Ga", 0.8333, 0.1667, 0.4906], ["N", 0.1667, 0.6667, 0.4769], ["N", 0.3333, 1.0, 0.4769], ["N", 0.1667, 0.1667, 0.4769], ["N", 0.3333, 0.5, 0.4769], ["N", 0.5, 0.8333, 0.4769], ["N", 0.5, 0.3333, 0.4769], ["N", 0.6667, 0.6667, 0.4769], ["N", 0.8333, 1.0, 0.4769], ["N", 0.6667, 0.1667, 0.4769], ["N", 0.8333, 0.5, 0.4769], ["N", 0.0, 0.8333, 0.4769], ["N", 1.0, 0.3333, 0.4769], ["Ga", 0.1667, 0.6667, 0.4349], ["Ga", 0.3333, 1.0, 0.4349], ["Ga", 0.1667, 0.1667, 0.4349], ["Ga", 0.3333, 0.5, 0.4349], ["Ga", 0.5, 0.8333, 0.4349], ["Ga", 0.5, 0.3333, 0.4349], ["Ga", 0.6667, 0.6667, 0.4349], ["Ga", 0.8333, 1.0, 0.4349], ["Ga", 0.6667, 0.1667, 0.4349], ["Ga", 0.8333, 0.5, 0.4349], ["Ga", 0.0, 0.8333, 0.4349], ["Ga", 1.0, 0.3333, 0.4349], ["N", 0.0, 0.5, 0.4212], ["N", 0.1667, 0.8333, 0.4212], ["N", 0.0, 0.0, 0.4212], ["N", 0.1667, 0.3333, 0.4212], ["N", 0.3333, 0.6667, 0.4212], ["N", 0.3333, 0.1667, 0.4212], ["N", 0.5, 0.5, 0.4212], ["N", 0.6667, 0.8333, 0.4212], ["N", 0.5, 0.0, 0.4212], ["N", 0.6667, 0.3333, 0.4212], ["N", 0.8333, 0.6667, 0.4212], ["N", 0.8333, 0.1667, 0.4212], ["Ga", 0.0, 0.5, 0.3792], ["Ga", 0.1667, 0.8333, 0.3792], ["Ga", 0.0, 0.0, 0.3792], ["Ga", 0.1667, 0.3333, 0.3792], ["Ga", 0.3333, 0.6667, 0.3792], ["Ga", 0.3333, 0.1667, 0.3792], ["Ga", 0.5, 0.5, 0.3792], ["Ga", 0.6667, 0.8333, 0.3792], ["Ga", 0.5, 0.0, 0.3792], ["Ga", 0.6667, 0.3333, 0.3792], ["Ga", 0.8333, 0.6667, 0.3792], ["Ga", 0.8333, 0.1667, 0.3792], ["N", 0.1667, 0.6667, 0.3654], ["N", 0.3333, 1.0, 0.3654], ["N", 0.1667, 0.1667, 0.3654], ["N", 0.3333, 0.5, 0.3654], ["N", 0.5, 0.8333, 0.3654], ["N", 0.5, 0.3333, 0.3654], ["N", 0.6667, 0.6667, 0.3654], ["N", 0.8333, 1.0, 0.3654], ["N", 0.6667, 0.1667, 0.3654], ["N", 0.8333, 0.5, 0.3654], ["N", 0.0, 0.8333, 0.3654], ["N", 1.0, 0.3333, 0.3654], ["H", 0.3333, 1.0, 0.3435], ["H", 0.1667, 0.1667, 0.3435], ["H", 0.3333, 0.5, 0.3435], ["H", 0.5, 0.8333, 0.3435], ["H", 0.6667, 0.6667, 0.3435], ["H", 0.6667, 0.1667, 0.3435], ["H", 0.8333, 0.5, 0.3435], ["H", 0.0, 0.8333, 0.3435], ["H", 1.0, 0.3333, 0.3435], ["Ga", 0.9995, 0.5031, 0.9992], ["Ga", 0.1664, 0.8346, 0.0026], ["Ga", 0.9967, 0.0004, 0.9974], ["Ga", 0.1655, 0.3337, 0.0072], ["Ga", 0.3351, 0.6711, 0.9993], ["Ga", 0.3372, 0.1687, 0.0041], ["Ga", 0.5051, 0.5035, 0.0018], ["Ga", 0.6656, 0.8348, 0.9995], ["Ga", 0.5029, 0.0039, 0.9966], ["Ga", 0.6663, 0.3367, 0.9978], ["Ga", 0.8313, 0.6697, 0.9972], ["Ga", 0.8384, 0.1737, 0.9979], ["N", 0.1667, 0.6669, 0.0142], ["N", 0.3368, 0.0005, 0.0146], ["N", 0.1644, 0.1656, 0.0144], ["N", 0.3344, 0.5021, 0.0137], ["N", 0.5013, 0.8373, 0.0131], ["N", 0.5026, 0.3365, 0.0151], ["N", 0.6691, 0.6715, 0.0141], ["N", 0.8329, 0.003, 0.0129], ["N", 0.6702, 0.1715, 0.0122], ["N", 0.8333, 0.504, 0.0129], ["N", 0.997, 0.8345, 0.0133], ["N", 0.0014, 0.339, 0.0147], ["Ga", 0.1665, 0.6659, 0.0557], ["Ga", 0.3349, 0.9993, 0.056], ["Ga", 0.1653, 0.1643, 0.0566], ["Ga", 0.3351, 0.5022, 0.0563], ["Ga", 0.5008, 0.8349, 0.0549], ["Ga", 0.502, 0.3343, 0.0563], ["Ga", 0.6687, 0.6685, 0.0556], ["Ga", 0.8334, 0.0005, 0.0547], ["Ga", 0.6669, 0.1674, 0.0543], ["Ga", 0.8328, 0.5008, 0.0547], ["Ga", 0.9984, 0.8329, 0.0551], ["Ga", 0.9978, 0.3338, 0.0565], ["N", 0.0, 0.5, 0.0695], ["N", 0.1667, 0.8333, 0.0695], ["N", 0.0, 0.0, 0.0695], ["N", 0.1667, 0.3333, 0.0695], ["N", 0.3333, 0.6667, 0.0695], ["N", 0.3333, 0.1667, 0.0695], ["N", 0.5, 0.5, 0.0695], ["N", 0.6667, 0.8333, 0.0695], ["N", 0.5, 0.0, 0.0695], ["N", 0.6667, 0.3333, 0.0695], ["N", 0.8333, 0.6667, 0.0695], ["N", 0.8333, 0.1667, 0.0695], ["Ga", 0.0, 0.5, 0.1115], ["Ga", 0.1667, 0.8333, 0.1115], ["Ga", 0.0, 0.0, 0.1115], ["Ga", 0.1667, 0.3333, 0.1115], ["Ga", 0.3333, 0.6667, 0.1115], ["Ga", 0.3333, 0.1667, 0.1115], ["Ga", 0.5, 0.5, 0.1115], ["Ga", 0.6667, 0.8333, 0.1115], ["Ga", 0.5, 0.0, 0.1115], ["Ga", 0.6667, 0.3333, 0.1115], ["Ga", 0.8333, 0.6667, 0.1115], ["Ga", 0.8333, 0.1667, 0.1115], ["N", 0.1667, 0.6667, 0.1252], ["N", 0.3333, 1.0, 0.1252], ["N", 0.1667, 0.1667, 0.1252], ["N", 0.3333, 0.5, 0.1252], ["N", 0.5, 0.8333, 0.1252], ["N", 0.5, 0.3333, 0.1252], ["N", 0.6667, 0.6667, 0.1252], ["N", 0.8333, 1.0, 0.1252], ["N", 0.6667, 0.1667, 0.1252], ["N", 0.8333, 0.5, 0.1252], ["N", 0.0, 0.8333, 0.1252], ["N", 1.0, 0.3333, 0.1252], ["Ga", 0.1667, 0.6667, 0.1672], ["Ga", 0.3333, 1.0, 0.1672], ["Ga", 0.1667, 0.1667, 0.1672], ["Ga", 0.3333, 0.5, 0.1672], ["Ga", 0.5, 0.8333, 0.1672], ["Ga", 0.5, 0.3333, 0.1672], ["Ga", 0.6667, 0.6667, 0.1672], ["Ga", 0.8333, 1.0, 0.1672], ["Ga", 0.6667, 0.1667, 0.1672], ["Ga", 0.8333, 0.5, 0.1672], ["Ga", 0.0, 0.8333, 0.1672], ["Ga", 1.0, 0.3333, 0.1672], ["N", 0.0, 0.5, 0.1809], ["N", 0.1667, 0.8333, 0.1809], ["N", 0.0, 0.0, 0.1809], ["N", 0.1667, 0.3333, 0.1809], ["N", 0.3333, 0.6667, 0.1809], ["N", 0.3333, 0.1667, 0.1809], ["N", 0.5, 0.5, 0.1809], ["N", 0.6667, 0.8333, 0.1809], ["N", 0.5, 0.0, 0.1809], ["N", 0.6667, 0.3333, 0.1809], ["N", 0.8333, 0.6667, 0.1809], ["N", 0.8333, 0.1667, 0.1809], ["Ga", 0.0, 0.5, 0.2229], ["Ga", 0.1667, 0.8333, 0.2229], ["Ga", 0.0, 0.0, 0.2229], ["Ga", 0.1667, 0.3333, 0.2229], ["Ga", 0.3333, 0.6667, 0.2229], ["Ga", 0.3333, 0.1667, 0.2229], ["Ga", 0.5, 0.5, 0.2229], ["Ga", 0.6667, 0.8333, 0.2229], ["Ga", 0.5, 0.0, 0.2229], ["Ga", 0.6667, 0.3333, 0.2229], ["Ga", 0.8333, 0.6667, 0.2229], ["Ga", 0.8333, 0.1667, 0.2229], ["N", 0.1667, 0.6667, 0.2367], ["N", 0.3333, 1.0, 0.2367], ["N", 0.1667, 0.1667, 0.2367], ["N", 0.3333, 0.5, 0.2367], ["N", 0.5, 0.8333, 0.2367], ["N", 0.5, 0.3333, 0.2367], ["N", 0.6667, 0.6667, 0.2367], ["N", 0.8333, 1.0, 0.2367], ["N", 0.6667, 0.1667, 0.2367], ["N", 0.8333, 0.5, 0.2367], ["N", 0.0, 0.8333, 0.2367], ["N", 1.0, 0.3333, 0.2367], ["H", 0.3333, 1.0, 0.2586], ["H", 0.1667, 0.1667, 0.2586], ["H", 0.3333, 0.5, 0.2586], ["H", 0.5, 0.8333, 0.2586], ["H", 0.6667, 0.6667, 0.2586], ["H", 0.6667, 0.1667, 0.2586], ["H", 0.8333, 0.5, 0.2586], ["H", 0.0, 0.8333, 0.2586], ["H", 1.0, 0.3333, 0.2586], ["N", 0.3358, 0.1644, 0.6423], ["Sn", 0.3135, 0.82, 0.6676], ["O", 0.2299, 0.9577, 0.8439], ["O", 0.4816, 0.6749, 0.7992], ["O", 0.5147, 0.1711, 0.8033], ["O", 0.9977, 0.1883, 0.7464], ["O", 0.2044, 0.2267, 0.8558], ["O", 0.4903, 0.5025, 0.6414], ["O", 0.3119, 0.0848, 0.7455], ["O", 0.6824, 0.3422, 0.6403], ["O", 0.6746, 0.7073, 0.8387], ["N", 0.9167, 0.821, 0.7962], ["O", 0.7662, 0.3421, 0.8463], ["Hf", 0.4475, 0.3328, 0.9364], ["O", 0.6147, 0.1298, 0.6909], ["Sn", 0.9779, 0.3431, 0.9298], ["O", 0.7353, 0.912, 0.7673], ["O", 0.4946, 0.9973, 0.6438], ["Sn", 0.1548, 0.4898, 0.665], ["O", 0.178, 0.1688, 0.6908], ["O", 0.1423, 0.9594, 0.9005], ["Sn", 0.1831, 0.6844, 0.9403], ["O", 0.4365, 0.4881, 0.9138], ["O", 0.3349, 0.6767, 0.9605], ["Sn", 0.8395, 0.5133, 0.6627], ["Sn", 0.9452, 0.0304, 0.7719], ["Hf", 0.1375, 0.9983, 0.6635], ["O", 0.0214, 0.6646, 0.8497], ["O", 0.8448, 0.665, 0.641], ["N", 0.8922, 0.1875, 0.9593], ["O", 0.3174, 0.8622, 0.9132], ["Hf", 0.1536, 0.7923, 0.8793], ["Hf", 0.8035, 0.1852, 0.8718], ["O", 0.6087, 0.3308, 0.7495], ["Hf", 0.157, 0.3239, 0.8259], ["O", 0.285, 0.7122, 0.8687], ["O", 0.1554, 0.5301, 0.8125], ["Sn", 0.3414, 0.3282, 0.6666], ["O", 0.643, 0.6494, 0.6941], ["Hf", 0.6822, 0.0055, 0.671], ["N", 0.4914, 0.3069, 0.6936], ["Sn", 0.3485, 0.5793, 0.8913], ["O", 0.9855, 0.4837, 0.6419], ["Hf", 0.105, 0.1187, 0.8882], ["O", 0.3782, 0.3993, 0.7365], ["O", 0.7512, 0.9303, 0.7055], ["Sn", 0.7395, 0.8471, 0.8701], ["Sn", 0.3411, 0.683, 0.8277], ["N", 0.8744, 0.4752, 0.7912], ["Sn", 0.518, 0.1892, 0.6621], ["O", 0.9604, 0.9406, 0.8628], ["Sn", 0.5072, 0.5016, 0.8341], ["O", 0.6436, 0.835, 0.6434], ["O", 0.5146, 0.3564, 0.8569], ["Sn", 0.9308, 0.6659, 0.773], ["O", 0.5214, 0.022, 0.9583], ["O", 0.7036, 0.0371, 0.9098], ["O", 0.554, 0.7339, 0.8959], ["O", 0.7601, 0.0144, 0.8514], ["Hf", 0.4949, 0.1509, 0.7278], ["O", 0.6552, 0.3637, 0.9593], ["O", 0.5623, 0.6621, 0.7479], ["O", 0.1848, 0.3451, 0.6414], ["Sn", 0.6593, 0.3593, 0.793], ["Hf", 0.1775, 0.009, 0.9421], ["O", 0.1713, 0.5084, 0.9146], ["Hf", 0.3692, 0.5321, 0.765], ["N", 0.0631, 0.1228, 0.8065], ["O", 0.5134, 0.5103, 0.9628], ["O", 0.3332, 0.4899, 0.6871], ["N", 0.7745, 0.6546, 0.748], ["O", 0.6734, 0.8271, 0.9592], ["Sn", 0.5172, 0.0293, 0.9164], ["N", 0.9994, 0.5088, 0.9582], ["O", 0.1759, 0.4668, 0.747], ["Sn", 0.181, 0.6356, 0.7315], ["O", 0.3111, 0.3976, 0.7979], ["Hf", 0.6319, 0.6591, 0.9309], ["O", 0.0017, 0.9976, 0.6391], ["N", 0.1168, 0.7509, 0.7527], ["N", 0.6061, 0.5075, 0.797], ["O", 0.3742, 0.724, 0.7477], ["Sn", 0.9633, 0.4831, 0.8307], ["Hf", 0.148, 0.2977, 0.7209], ["Sn", 0.8307, 0.0021, 0.9385], ["O", 0.5537, 0.0229, 0.7436], ["O", 0.1726, 0.8413, 0.9629], ["O", 0.2416, 0.2099, 0.9203], ["Hf", 0.5052, 0.6626, 0.6667], ["O", 0.9688, 0.1845, 0.9003], ["Hf", 0.5931, 0.4814, 0.7237], ["O", 0.9847, 0.3183, 0.8462], ["Sn", 0.4469, 0.0458, 0.8363], ["O", 0.0345, 0.6747, 0.912], ["N", 0.5709, 0.1103, 0.872], ["Sn", 0.8296, 0.796, 0.7137], ["Sn", 0.6437, 0.333, 0.882], ["O", 0.4918, 0.8255, 0.691], ["O", 0.0122, 0.8467, 0.6929], ["O", 0.6773, 0.5094, 0.9101], ["Sn", 0.0564, 0.9548, 0.8257], ["O", 0.8038, 0.133, 0.6424], ["N", 0.825, 0.3553, 0.9053], ["Sn", 0.1583, 0.9199, 0.7283], ["O", 0.9949, 0.9456, 0.7391], ["O", 0.4995, 0.2117, 0.914], ["Hf", 0.6853, 0.7165, 0.7868], ["O", 0.4235, 0.8787, 0.8172], ["O", 0.8077, 0.6603, 0.9569], ["Hf", 0.5735, 0.8621, 0.7364], ["O", 0.3398, 0.1711, 0.9649], ["N", 0.3436, 0.5164, 0.85], ["O", 0.8063, 0.844, 0.9104], ["N", 0.3283, 0.6653, 0.6433], ["N", 0.0029, 0.994, 0.9568], ["O", 0.0452, 0.3463, 0.6941], ["N", 0.1571, 0.6504, 0.6896], ["Sn", 0.8306, 0.5095, 0.9358], ["O", 0.7859, 0.5101, 0.7017], ["O", 0.1833, 0.8591, 0.6414], ["O", 0.3048, 0.9712, 0.6938]]}, "structure_after_r2scan": {"lattice_angstrom": [[9.567, 5.524, 0.0], [-9.567, 5.524, 0.0], [0.0, 0.0, 46.599]], "sites_fractional": [["Ga", 0.001, 0.4981, 0.6005], ["Ga", 0.1687, 0.8343, 0.6016], ["Ga", 0.001, 0.0004, 0.6004], ["Ga", 0.171, 0.332, 0.6016], ["Ga", 0.3346, 0.6658, 0.6028], ["Ga", 0.3361, 0.166, 0.6019], ["Ga", 0.5011, 0.5001, 0.6013], ["Ga", 0.6683, 0.8348, 0.6028], ["Ga", 0.501, 0.9981, 0.6025], ["Ga", 0.6723, 0.3368, 0.6007], ["Ga", 0.8377, 0.6695, 0.6018], ["Ga", 0.8337, 0.1637, 0.6043], ["N", 0.1677, 0.6666, 0.5885], ["N", 0.337, 0.0, 0.5881], ["N", 0.1706, 0.1671, 0.5877], ["N", 0.3353, 0.5008, 0.5876], ["N", 0.5015, 0.8336, 0.5886], ["N", 0.5036, 0.3345, 0.5883], ["N", 0.6689, 0.6686, 0.5889], ["N", 0.833, 0.9991, 0.5884], ["N", 0.6679, 0.1662, 0.5892], ["N", 0.8367, 0.5015, 0.5876], ["N", 0.0034, 0.8341, 0.5876], ["N", 0.0005, 0.3295, 0.5891], ["Ga", 0.1672, 0.6671, 0.5465], ["Ga", 0.3341, 0.0001, 0.5464], ["Ga", 0.1675, 0.167, 0.5462], ["Ga", 0.3334, 0.5004, 0.5463], ["Ga", 0.5001, 0.8334, 0.5467], ["Ga", 0.5002, 0.3334, 0.5464], ["Ga", 0.667, 0.6674, 0.5467], ["Ga", 0.8328, 0.9999, 0.5466], ["Ga", 0.6668, 0.1661, 0.5469], ["Ga", 0.8338, 0.5005, 0.5459], ["Ga", 0.0006, 0.8333, 0.5462], ["Ga", 0.9998, 0.3319, 0.5468], ["N", 0.0, 0.5, 0.5326], ["N", 0.1667, 0.8333, 0.5326], ["N", 0.0, 0.0, 0.5326], ["N", 0.1667, 0.3333, 0.5326], ["N", 0.3333, 0.6667, 0.5326], ["N", 0.3333, 0.1667, 0.5326], ["N", 0.5, 0.5, 0.5326], ["N", 0.6667, 0.8333, 0.5326], ["N", 0.5, 0.0, 0.5326], ["N", 0.6667, 0.3333, 0.5326], ["N", 0.8333, 0.6667, 0.5326], ["N", 0.8333, 0.1667, 0.5326], ["Ga", 0.0, 0.5, 0.4906], ["Ga", 0.1667, 0.8333, 0.4906], ["Ga", 0.0, 0.0, 0.4906], ["Ga", 0.1667, 0.3333, 0.4906], ["Ga", 0.3333, 0.6667, 0.4906], ["Ga", 0.3333, 0.1667, 0.4906], ["Ga", 0.5, 0.5, 0.4906], ["Ga", 0.6667, 0.8333, 0.4906], ["Ga", 0.5, 0.0, 0.4906], ["Ga", 0.6667, 0.3333, 0.4906], ["Ga", 0.8333, 0.6667, 0.4906], ["Ga", 0.8333, 0.1667, 0.4906], ["N", 0.1667, 0.6667, 0.4769], ["N", 0.3333, 1.0, 0.4769], ["N", 0.1667, 0.1667, 0.4769], ["N", 0.3333, 0.5, 0.4769], ["N", 0.5, 0.8333, 0.4769], ["N", 0.5, 0.3333, 0.4769], ["N", 0.6667, 0.6667, 0.4769], ["N", 0.8333, 1.0, 0.4769], ["N", 0.6667, 0.1667, 0.4769], ["N", 0.8333, 0.5, 0.4769], ["N", 0.0, 0.8333, 0.4769], ["N", 1.0, 0.3333, 0.4769], ["Ga", 0.1667, 0.6667, 0.4349], ["Ga", 0.3333, 1.0, 0.4349], ["Ga", 0.1667, 0.1667, 0.4349], ["Ga", 0.3333, 0.5, 0.4349], ["Ga", 0.5, 0.8333, 0.4349], ["Ga", 0.5, 0.3333, 0.4349], ["Ga", 0.6667, 0.6667, 0.4349], ["Ga", 0.8333, 1.0, 0.4349], ["Ga", 0.6667, 0.1667, 0.4349], ["Ga", 0.8333, 0.5, 0.4349], ["Ga", 0.0, 0.8333, 0.4349], ["Ga", 1.0, 0.3333, 0.4349], ["N", 0.0, 0.5, 0.4212], ["N", 0.1667, 0.8333, 0.4212], ["N", 0.0, 0.0, 0.4212], ["N", 0.1667, 0.3333, 0.4212], ["N", 0.3333, 0.6667, 0.4212], ["N", 0.3333, 0.1667, 0.4212], ["N", 0.5, 0.5, 0.4212], ["N", 0.6667, 0.8333, 0.4212], ["N", 0.5, 0.0, 0.4212], ["N", 0.6667, 0.3333, 0.4212], ["N", 0.8333, 0.6667, 0.4212], ["N", 0.8333, 0.1667, 0.4212], ["Ga", 0.0, 0.5, 0.3792], ["Ga", 0.1667, 0.8333, 0.3792], ["Ga", 0.0, 0.0, 0.3792], ["Ga", 0.1667, 0.3333, 0.3792], ["Ga", 0.3333, 0.6667, 0.3792], ["Ga", 0.3333, 0.1667, 0.3792], ["Ga", 0.5, 0.5, 0.3792], ["Ga", 0.6667, 0.8333, 0.3792], ["Ga", 0.5, 0.0, 0.3792], ["Ga", 0.6667, 0.3333, 0.3792], ["Ga", 0.8333, 0.6667, 0.3792], ["Ga", 0.8333, 0.1667, 0.3792], ["N", 0.1667, 0.6667, 0.3654], ["N", 0.3333, 1.0, 0.3654], ["N", 0.1667, 0.1667, 0.3654], ["N", 0.3333, 0.5, 0.3654], ["N", 0.5, 0.8333, 0.3654], ["N", 0.5, 0.3333, 0.3654], ["N", 0.6667, 0.6667, 0.3654], ["N", 0.8333, 1.0, 0.3654], ["N", 0.6667, 0.1667, 0.3654], ["N", 0.8333, 0.5, 0.3654], ["N", 0.0, 0.8333, 0.3654], ["N", 1.0, 0.3333, 0.3654], ["H", 0.3333, 1.0, 0.3435], ["H", 0.1667, 0.1667, 0.3435], ["H", 0.3333, 0.5, 0.3435], ["H", 0.5, 0.8333, 0.3435], ["H", 0.6667, 0.6667, 0.3435], ["H", 0.6667, 0.1667, 0.3435], ["H", 0.8333, 0.5, 0.3435], ["H", 0.0, 0.8333, 0.3435], ["H", 1.0, 0.3333, 0.3435], ["Ga", 0.9952, 0.4995, 0.9995], ["Ga", 0.1636, 0.8317, 0.0027], ["Ga", 0.9936, 0.9977, 0.9974], ["Ga", 0.1638, 0.3325, 0.007], ["Ga", 0.3317, 0.6685, 0.9992], ["Ga", 0.3337, 0.1661, 0.0041], ["Ga", 0.5019, 0.5005, 0.002], ["Ga", 0.6619, 0.8313, 0.9997], ["Ga", 0.5, 0.0015, 0.997], ["Ga", 0.6628, 0.3343, 0.9984], ["Ga", 0.8282, 0.667, 0.9973], ["Ga", 0.8353, 0.1701, 0.9981], ["N", 0.1634, 0.6639, 0.0141], ["N", 0.3339, 0.9982, 0.0145], ["N", 0.1614, 0.1637, 0.0143], ["N", 0.3326, 0.5009, 0.0139], ["N", 0.4979, 0.8345, 0.0131], ["N", 0.4991, 0.3335, 0.0153], ["N", 0.6665, 0.6688, 0.0141], ["N", 0.8298, 0.9998, 0.0129], ["N", 0.6673, 0.1688, 0.0122], ["N", 0.8302, 0.5019, 0.0131], ["N", 0.9947, 0.8324, 0.0133], ["N", 0.9985, 0.336, 0.0145], ["Ga", 0.1661, 0.6657, 0.0557], ["Ga", 0.3346, 0.999, 0.056], ["Ga", 0.165, 0.1643, 0.0565], ["Ga", 0.3348, 0.502, 0.0563], ["Ga", 0.5002, 0.8344, 0.055], ["Ga", 0.5014, 0.3339, 0.0564], ["Ga", 0.6682, 0.6681, 0.0556], ["Ga", 0.8329, 0.0, 0.0548], ["Ga", 0.6664, 0.1669, 0.0544], ["Ga", 0.8325, 0.5007, 0.0549], ["Ga", 0.998, 0.8326, 0.0551], ["Ga", 0.9976, 0.3336, 0.0564], ["N", 0.0, 0.5, 0.0695], ["N", 0.1667, 0.8333, 0.0695], ["N", 0.0, 0.0, 0.0695], ["N", 0.1667, 0.3333, 0.0695], ["N", 0.3333, 0.6667, 0.0695], ["N", 0.3333, 0.1667, 0.0695], ["N", 0.5, 0.5, 0.0695], ["N", 0.6667, 0.8333, 0.0695], ["N", 0.5, 0.0, 0.0695], ["N", 0.6667, 0.3333, 0.0695], ["N", 0.8333, 0.6667, 0.0695], ["N", 0.8333, 0.1667, 0.0695], ["Ga", 0.0, 0.5, 0.1115], ["Ga", 0.1667, 0.8333, 0.1115], ["Ga", 0.0, 0.0, 0.1115], ["Ga", 0.1667, 0.3333, 0.1115], ["Ga", 0.3333, 0.6667, 0.1115], ["Ga", 0.3333, 0.1667, 0.1115], ["Ga", 0.5, 0.5, 0.1115], ["Ga", 0.6667, 0.8333, 0.1115], ["Ga", 0.5, 0.0, 0.1115], ["Ga", 0.6667, 0.3333, 0.1115], ["Ga", 0.8333, 0.6667, 0.1115], ["Ga", 0.8333, 0.1667, 0.1115], ["N", 0.1667, 0.6667, 0.1252], ["N", 0.3333, 1.0, 0.1252], ["N", 0.1667, 0.1667, 0.1252], ["N", 0.3333, 0.5, 0.1252], ["N", 0.5, 0.8333, 0.1252], ["N", 0.5, 0.3333, 0.1252], ["N", 0.6667, 0.6667, 0.1252], ["N", 0.8333, 1.0, 0.1252], ["N", 0.6667, 0.1667, 0.1252], ["N", 0.8333, 0.5, 0.1252], ["N", 0.0, 0.8333, 0.1252], ["N", 1.0, 0.3333, 0.1252], ["Ga", 0.1667, 0.6667, 0.1672], ["Ga", 0.3333, 1.0, 0.1672], ["Ga", 0.1667, 0.1667, 0.1672], ["Ga", 0.3333, 0.5, 0.1672], ["Ga", 0.5, 0.8333, 0.1672], ["Ga", 0.5, 0.3333, 0.1672], ["Ga", 0.6667, 0.6667, 0.1672], ["Ga", 0.8333, 1.0, 0.1672], ["Ga", 0.6667, 0.1667, 0.1672], ["Ga", 0.8333, 0.5, 0.1672], ["Ga", 0.0, 0.8333, 0.1672], ["Ga", 1.0, 0.3333, 0.1672], ["N", 0.0, 0.5, 0.1809], ["N", 0.1667, 0.8333, 0.1809], ["N", 0.0, 0.0, 0.1809], ["N", 0.1667, 0.3333, 0.1809], ["N", 0.3333, 0.6667, 0.1809], ["N", 0.3333, 0.1667, 0.1809], ["N", 0.5, 0.5, 0.1809], ["N", 0.6667, 0.8333, 0.1809], ["N", 0.5, 0.0, 0.1809], ["N", 0.6667, 0.3333, 0.1809], ["N", 0.8333, 0.6667, 0.1809], ["N", 0.8333, 0.1667, 0.1809], ["Ga", 0.0, 0.5, 0.2229], ["Ga", 0.1667, 0.8333, 0.2229], ["Ga", 0.0, 0.0, 0.2229], ["Ga", 0.1667, 0.3333, 0.2229], ["Ga", 0.3333, 0.6667, 0.2229], ["Ga", 0.3333, 0.1667, 0.2229], ["Ga", 0.5, 0.5, 0.2229], ["Ga", 0.6667, 0.8333, 0.2229], ["Ga", 0.5, 0.0, 0.2229], ["Ga", 0.6667, 0.3333, 0.2229], ["Ga", 0.8333, 0.6667, 0.2229], ["Ga", 0.8333, 0.1667, 0.2229], ["N", 0.1667, 0.6667, 0.2367], ["N", 0.3333, 1.0, 0.2367], ["N", 0.1667, 0.1667, 0.2367], ["N", 0.3333, 0.5, 0.2367], ["N", 0.5, 0.8333, 0.2367], ["N", 0.5, 0.3333, 0.2367], ["N", 0.6667, 0.6667, 0.2367], ["N", 0.8333, 1.0, 0.2367], ["N", 0.6667, 0.1667, 0.2367], ["N", 0.8333, 0.5, 0.2367], ["N", 0.0, 0.8333, 0.2367], ["N", 1.0, 0.3333, 0.2367], ["H", 0.3333, 1.0, 0.2586], ["H", 0.1667, 0.1667, 0.2586], ["H", 0.3333, 0.5, 0.2586], ["H", 0.5, 0.8333, 0.2586], ["H", 0.6667, 0.6667, 0.2586], ["H", 0.6667, 0.1667, 0.2586], ["H", 0.8333, 0.5, 0.2586], ["H", 0.0, 0.8333, 0.2586], ["H", 1.0, 0.3333, 0.2586], ["N", 0.3446, 0.165, 0.6429], ["Sn", 0.3165, 0.8163, 0.6677], ["O", 0.2142, 0.9459, 0.8443], ["O", 0.465, 0.6619, 0.8], ["O", 0.5056, 0.1567, 0.8038], ["O", 0.9857, 0.1644, 0.7436], ["O", 0.1874, 0.2092, 0.8551], ["O", 0.493, 0.5013, 0.6413], ["O", 0.3119, 0.072, 0.7462], ["O", 0.6911, 0.348, 0.6415], ["O", 0.6579, 0.6892, 0.8392], ["N", 0.9019, 0.8017, 0.7971], ["O", 0.752, 0.3285, 0.8469], ["Hf", 0.4375, 0.3237, 0.9362], ["O", 0.6213, 0.1275, 0.6914], ["Sn", 0.9644, 0.332, 0.9298], ["O", 0.722, 0.8932, 0.7677], ["O", 0.5003, 0.9967, 0.6442], ["Sn", 0.1577, 0.4845, 0.6643], ["O", 0.1822, 0.1663, 0.6911], ["O", 0.1268, 0.9452, 0.9006], ["Sn", 0.1707, 0.6732, 0.9405], ["O", 0.4225, 0.4799, 0.9149], ["O", 0.322, 0.6636, 0.9604], ["Sn", 0.8566, 0.5232, 0.6625], ["Sn", 0.9319, 0.0105, 0.7705], ["Hf", 0.1442, 0.9978, 0.6637], ["O", 0.0078, 0.6508, 0.8499], ["O", 0.8495, 0.6681, 0.6405], ["N", 0.8856, 0.1783, 0.9594], ["O", 0.3037, 0.8509, 0.9134], ["Hf", 0.1391, 0.7797, 0.8795], ["Hf", 0.7874, 0.1685, 0.8718], ["O", 0.6007, 0.3159, 0.75], ["Hf", 0.1381, 0.3061, 0.8258], ["O", 0.2715, 0.6993, 0.8695], ["O", 0.1407, 0.5162, 0.8129], ["Sn", 0.3473, 0.3265, 0.6672], ["O", 0.6219, 0.6259, 0.6964], ["Hf", 0.6877, 0.0002, 0.6713], ["N", 0.4972, 0.3064, 0.6947], ["Sn", 0.335, 0.5673, 0.8916], ["O", 0.9918, 0.4826, 0.6409], ["Hf", 0.0924, 0.1053, 0.8881], ["O", 0.3567, 0.3818, 0.7383], ["O", 0.7461, 0.9044, 0.7044], ["Sn", 0.725, 0.8321, 0.8701], ["Sn", 0.3251, 0.6679, 0.8287], ["N", 0.862, 0.4608, 0.7917], ["Sn", 0.5278, 0.1915, 0.6628], ["O", 0.9444, 0.9274, 0.8626], ["Sn", 0.4871, 0.4832, 0.8341], ["O", 0.646, 0.8295, 0.6433], ["O", 0.5011, 0.3448, 0.8581], ["Sn", 0.9206, 0.6517, 0.7732], ["O", 0.509, 0.0072, 0.9584], ["O", 0.6917, 0.0267, 0.9099], ["O", 0.541, 0.7229, 0.8958], ["O", 0.7426, 0.9984, 0.8512], ["Hf", 0.494, 0.1333, 0.7279], ["O", 0.6474, 0.3544, 0.9599], ["O", 0.5446, 0.6406, 0.7498], ["O", 0.1899, 0.3418, 0.6411], ["Sn", 0.6478, 0.3463, 0.7936], ["Hf", 0.1689, 0.9993, 0.942], ["O", 0.1572, 0.4953, 0.9147], ["Hf", 0.3499, 0.5203, 0.7664], ["N", 0.042, 0.106, 0.8058], ["O", 0.5056, 0.5012, 0.963], ["O", 0.3312, 0.4844, 0.6873], ["N", 0.7582, 0.6349, 0.7495], ["O", 0.6648, 0.8193, 0.9595], ["Sn", 0.5043, 0.0167, 0.9167], ["N", 0.9884, 0.4988, 0.9584], ["O", 0.1578, 0.452, 0.7471], ["Sn", 0.17, 0.6228, 0.7306], ["O", 0.2952, 0.3834, 0.7987], ["Hf", 0.6203, 0.6497, 0.9313], ["O", 0.0114, 0.9999, 0.6391], ["N", 0.1065, 0.7367, 0.7524], ["N", 0.5868, 0.4886, 0.7973], ["O", 0.3642, 0.7095, 0.7459], ["Sn", 0.9487, 0.4691, 0.8311], ["Hf", 0.1388, 0.2874, 0.72], ["Sn", 0.8224, 0.9928, 0.9384], ["O", 0.5525, 0.0055, 0.7431], ["O", 0.1633, 0.8325, 0.963], ["O", 0.2337, 0.199, 0.9191], ["Hf", 0.5087, 0.6588, 0.6667], ["O", 0.955, 0.1698, 0.9002], ["Hf", 0.5663, 0.4646, 0.7279], ["O", 0.9689, 0.3037, 0.8464], ["Sn", 0.4309, 0.0316, 0.8367], ["O", 0.0208, 0.662, 0.912], ["N", 0.5555, 0.096, 0.8724], ["Sn", 0.8261, 0.7583, 0.7121], ["Sn", 0.6309, 0.32, 0.8826], ["O", 0.4914, 0.821, 0.6905], ["O", 0.0214, 0.848, 0.6927], ["O", 0.6615, 0.4963, 0.911], ["Sn", 0.041, 0.9415, 0.8257], ["O", 0.8066, 0.1289, 0.6428], ["N", 0.8116, 0.3448, 0.9058], ["Sn", 0.1557, 0.9108, 0.7287], ["O", 0.9826, 0.9164, 0.7402], ["O", 0.489, 0.1992, 0.9148], ["Hf", 0.6724, 0.7012, 0.7884], ["O", 0.3984, 0.8618, 0.8175], ["O", 0.7997, 0.6526, 0.9572], ["Hf", 0.5681, 0.8418, 0.7353], ["O", 0.3285, 0.1648, 0.9649], ["N", 0.3265, 0.5003, 0.8507], ["O", 0.7927, 0.8311, 0.9103], ["N", 0.3311, 0.6622, 0.6434], ["N", 0.9955, 0.9857, 0.9566], ["O", 0.0398, 0.3387, 0.6927], ["N", 0.154, 0.6438, 0.6886], ["Sn", 0.8195, 0.5003, 0.9361], ["O", 0.82, 0.5582, 0.7012], ["O", 0.1889, 0.8584, 0.6415], ["O", 0.3125, 0.9678, 0.6947]]}, "definitions": "The barrier for holes is the channel's valence edge less the insulator's, and that for electrons is the insulator's conduction edge less the channel's. By our own rule, the glass's valence edge passes over one filled level for every 20 anions, which in oxides usually puts it 0.2 to 0.7 eV under the highest, and with nitrogen can put it further. Its conduction edge passes over up to as many empty levels that are spread over fewer than ten atoms.", "notes_on_the_results": {"known_limit": "Against 12 measured cases on GaN and SiC, ten of this method's conduction edges were within about 0.8 eV, as often high as low. MgO's was about 3 eV too low, and that of an oxide of Al and Ti 1.5 eV too high. So a change in the barrier for electrons between insulators was no better than predicting none. "}, "run_times": ["r²SCAN and HSE06 on the channel's crystal (4 atoms): 11 s on 16 vCPUs (Intel Xeon).", "melt, quench and vibrations of the glass with PET-MAD, 6 runs (107 atoms): 2,401 to 2,571 s each on 4 vCPUs (AMD EPYC).", "r²SCAN relaxation of the glass in the DFT code, 6 runs (107 atoms): 187 to 703 s each on 16 vCPUs (Intel Xeon).", "levels of the glass in the DFT code, once with HSE06 and twice with dielectric-dependent PBE0, 6 runs (107 atoms): 375 to 945 s each on 16 vCPUs (AMD EPYC, Intel Xeon).", "melt and quench of the insulator on the channel with PET-MAD, 10 runs (289 atoms): 753 to 5,205 s each on 16 vCPUs (AMD EPYC, Intel Xeon).", "r²SCAN relaxation of the stack in the DFT code, 10 runs (379 atoms): 431 to 2,331 s each on 16 vCPUs (AMD EPYC, Intel Xeon)."]}